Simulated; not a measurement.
{"about": "The threshold displacement energy is the least kinetic energy that one atom of a crystal has to be given for a defect to be left behind. It decides which ions and electrons damage the crystal in plasma etching, ion implantation and electron microscopy, and it depends strongly on the direction of the kick.", "case": "Si, bonded to 4 O, in SiO2 (α-quartz structure), kicked in one direction (about 3° off [−1 0 1 0], 33° from pointing at a bonded neighbour)", "series": ["Displacing Si, bonded to 4 O, in SiO2 (α-quartz structure), as the kick's direction (indexed in hexagonal axes) changes", "Displacing an atom A, bonded to 4 X, in crystals AX2 of the α-quartz structure, with the kick's direction fixed (about 3° off [−1 0 1 0], 33° from pointing at a bonded neighbour), as the crystal changes"], "method": "Born–Oppenheimer molecular dynamics in r²SCAN, in VASP (plane waves to 400 eV, the PAW files Si_GW, O_GW_new, the Γ point alone, no spin, and Gaussian smearing of 0.1 eV), in a cell of 180 atoms at the lattice constants of r²SCAN. One atom of the relaxed crystal is given the kick, and our own velocity Verlet integrator moves the atoms on VASP's forces. Friction on the half of the atoms that lie farthest from the kick stands in for the rest of the crystal. A trajectory ends once every atom is back on a site of its own element, though not necessarily its first one, or once the damage has stopped changing. What is left is then relaxed, and counts as damage if an atom is still out of place and the cell lies over 0.5 eV above the perfect one. The kick is raised in strides of 20%, or more while no atom gets far, and the first stride that leaves damage is halved. Where an atom first went over 1.8 bonds and came back, at under two thirds of the threshold, the kicks 9.5% on either side are tried too.", "limits": "The nuclei are classical and start at rest, with no thermal or zero-point motion, which would blur the threshold. The electrons stay in their lowest state without spin, so excited states and doping play no part. The cell as a whole is neutral, though a vacancy and an interstitial in it can take opposite charges. Damage counts as lasting if it's still there at the end, however small the barrier to its healing, so much of it may not survive at room temperature. A stronger kick doesn't always leave more damage, and a narrow window of damage can be missed between the kicks that were tried, or below them.", "tests_of_the_method": "The cell's size, the friction and the rules for ending a trajectory were tested without DFT, on 180 thresholds in eight classical models of Si, diamond, SiC, GaN, CdTe, quartz and MgO, against longer runs in cells of about 4,000 atoms with no friction, and with the damage relaxed in both. Of the thresholds for any damage, 60% were the same and 86% within 20%, but 8% differed by over a factor of 1.5, and those for a vacancy and an interstitial did about as well. In the same models a search in steps of 9.5% found a lower window of damage in a tenth of the cases, a median 30% lower. The PAW files' errors at short range are from two free atoms' energy in r²SCAN, in VASP at 400 eV, less that with all electrons, in PySCF. Of 24 relaxed vacancy–interstitial pairs that were drawn at random (in Al2O3, AlN, GaAs, Ge, MgO, Si3N4, SiC, SiGe, SiO2), and run for 0.5 ps at about 250 K, 24 lasted. ", "lab_check": "In oxides this method missed its check against measurements. It sets r²SCAN's least threshold for a vacancy and an interstitial, over 10 to 16 directions, against one study's least threshold for each atom, as measured by irradiation with electrons: Al in Al2O3, 16.4 against 18 eV (−9%, Radiation Effects 74, 181 (1983)); O in Al2O3, 21.6 against 76 eV (−72%, Radiation Effects 74, 181 (1983)); O in MgO, 19.7 against 49 eV (−60%, J. Chem. Phys. 90, 807 (1989)). Other measurements for O in Al2O3 run from 40 to 90 eV. The median error is 60%, against a pass mark of 25%. Of the 3 pairs whose measured values differ by a factor of 1.5 or more, 3 are in the right order, against a mark of 80%, and the error in their log ratios is 81% of those ratios' size, against a mark of 50%. That is 3 of the 6 atoms that were planned, and the rest were left out for their cost and their little use in chips. Our damage may be among any element and has to last only a picosecond or less, whereas a measurement is put down to one element, and sees only defects that last far longer. The cause of the miss isn't known. These lowest pairs were each run for 0.5 ps at about 280 K and at 890 K. That of O in Al2O3 healed in one of its two runs, but the next lowest, at 23.7 eV, lasted, as did the other two.", "crystal_in_r²SCAN": {"name": "SiO2 (α-quartz structure)", "axes_in_which_directions_are_indexed_Å": {"a": [4.908, 0.0, 0.0], "b": [-2.454, 4.25, 0.0], "c": [0.0, 0.0, 5.402]}, "volume_per_atom_Å³": 12.52, "masses_Da": {"Si": 28.08, "O": 16.0}, "shortest_distance_between_the_supercell's_images_Å": 14.1, "the_struck_atom's_bonds_Å": {"O": [1.62, 1.62, 1.62, 1.62]}, "the_struck_atom's_Bader_charge": 3.23, "mean_Bader_charges": {"Si": 3.23, "O": -1.62}}, "direction": {"name": "about 3° off [−1 0 1 0], 33° from pointing at a bonded neighbour", "unit_vector": [-0.872, -0.486, 0.05], "atoms_near_its_line": [{"element": "O", "ahead_Å": 0.29, "aside_Å": 1.59}, {"element": "O", "ahead_Å": 1.35, "aside_Å": 0.88}, {"element": "Si", "ahead_Å": 4.06, "aside_Å": 1.6}, {"element": "O", "ahead_Å": 4.5, "aside_Å": 1.12}]}, "threshold_displacement_energy_in_r²SCAN": {"for_any_lasting_damage": {"eV": 37.4, "between_eV": [35.7, 39.1]}, "for_a_vacancy_and_an_interstitial": {"eV": 84.8, "between_eV": [81.0, 88.7]}, "about": "Each is the middle of the two kicks that it lies between. The second needs an empty site: one that is left over when as many sites as possible are each given an atom of their own, within 0.8 of their shortest bond, or 0.65 for an atom of another element that has a nearer site. In this open network, an atom with up to four neighbours also fills its first site while it keeps half of them, and has no bond to its own element. And a left-over site with up to four neighbours counts as empty only if the changes in all the atoms' coordination numbers, taken without sign and with 2 more for each bond between anions, add up to more than its own number of neighbours. Otherwise the network is taken to have only switched bonds. The second is usually sought up to three times the first, or 153 eV. The first also counts switched bonds and swapped atoms, if they cost over 0.5 eV. Either counts damage among any of the crystal's elements, and not only the struck one."}, "kicks_tried_in_r²SCAN": [{"kick_eV": 11.9, "outcome": "no damage: the crystal healed", "farthest_move_of_the_struck_atom_Å": 1.19, "most_kinetic_energy_of_another_atom_eV": 2.8, "fs": 101, "steps": 37, "drift_in_energy_as_percent_of_the_kick": 0.5}, {"kick_eV": 14.3, "outcome": "no damage: the crystal healed as it was relaxed", "farthest_move_of_the_struck_atom_Å": 1.86, "most_kinetic_energy_of_another_atom_eV": 3.2, "fs": 213, "steps": 66, "drift_in_energy_as_percent_of_the_kick": 1.6}, {"kick_eV": 17.2, "outcome": "no damage: the crystal healed as it was relaxed", "farthest_move_of_the_struck_atom_Å": 2.01, "most_kinetic_energy_of_another_atom_eV": 4.0, "fs": 241, "steps": 76, "drift_in_energy_as_percent_of_the_kick": 2.3}, {"kick_eV": 20.6, "outcome": "no damage: the crystal healed as it was relaxed", "farthest_move_of_the_struck_atom_Å": 2.11, "most_kinetic_energy_of_another_atom_eV": 4.5, "fs": 225, "steps": 75, "drift_in_energy_as_percent_of_the_kick": 1.3}, {"kick_eV": 24.8, "outcome": "no damage: the crystal healed", "farthest_move_of_the_struck_atom_Å": 2.25, "most_kinetic_energy_of_another_atom_eV": 5.5, "fs": 311, "steps": 109, "drift_in_energy_as_percent_of_the_kick": 0.9}, {"kick_eV": 29.7, "outcome": "no damage: the crystal healed", "farthest_move_of_the_struck_atom_Å": 2.69, "most_kinetic_energy_of_another_atom_eV": 6.3, "fs": 272, "steps": 112, "drift_in_energy_as_percent_of_the_kick": 1.0}, {"kick_eV": 35.7, "outcome": "no damage: the crystal healed", "farthest_move_of_the_struck_atom_Å": 2.99, "most_kinetic_energy_of_another_atom_eV": 7.4, "fs": 250, "steps": 114, "drift_in_energy_as_percent_of_the_kick": 1.4}, {"kick_eV": 39.1, "outcome": "damage with no empty site (atoms between sites or sharing one: 3 O and 2 Si; atoms that are shifted, but keep their neighbours: 2 O)", "farthest_move_of_the_struck_atom_Å": 3.52, "most_kinetic_energy_of_another_atom_eV": 8.0, "stored_energy_eV": 11.17, "fs": 455, "steps": 174, "drift_in_energy_as_percent_of_the_kick": 0.9}, {"kick_eV": 42.8, "outcome": "damage with no empty site (atoms between sites or sharing one: 3 O and 2 Si; atoms that are shifted, but keep their neighbours: 3 O)", "farthest_move_of_the_struck_atom_Å": 3.94, "most_kinetic_energy_of_another_atom_eV": 8.5, "stored_energy_eV": 11.17, "fs": 368, "steps": 156, "drift_in_energy_as_percent_of_the_kick": 0.5}, {"kick_eV": 51.4, "outcome": "damage with no empty site (atoms between sites or sharing one: 6 O and 2 Si; atoms that are shifted, but keep their neighbours: 8 O)", "farthest_move_of_the_struck_atom_Å": 4.25, "most_kinetic_energy_of_another_atom_eV": 9.7, "stored_energy_eV": 10.23, "fs": 384, "steps": 179, "drift_in_energy_as_percent_of_the_kick": 0.1}, {"kick_eV": 61.6, "outcome": "damage with no empty site (atoms between sites or sharing one: 6 O and 4 Si; atoms that are shifted, but keep their neighbours: 3 O)", "farthest_move_of_the_struck_atom_Å": 5.31, "most_kinetic_energy_of_another_atom_eV": 10.9, "stored_energy_eV": 7.25, "fs": 997, "steps": 380, "drift_in_energy_as_percent_of_the_kick": 1.6}, {"kick_eV": 74.0, "outcome": "damage with no empty site (atoms between sites or sharing one: 2 O and 3 Si)", "farthest_move_of_the_struck_atom_Å": 4.71, "most_kinetic_energy_of_another_atom_eV": 15.4, "stored_energy_eV": 6.65, "fs": 599, "steps": 268, "drift_in_energy_as_percent_of_the_kick": 0.1}, {"kick_eV": 81.0, "outcome": "damage with no empty site (atoms between sites or sharing one: 3 O and 4 Si; atoms that are shifted, but keep their neighbours: 8 O)", "farthest_move_of_the_struck_atom_Å": 4.54, "most_kinetic_energy_of_another_atom_eV": 18.4, "stored_energy_eV": 7.29, "fs": 689, "steps": 313, "drift_in_energy_as_percent_of_the_kick": 1.3}, {"kick_eV": 88.7, "outcome": "damage (empty sites: 1 O and 1 Si; atoms between sites or sharing one: 7 O and 4 Si; atoms that are shifted, but keep their neighbours: 9 O)", "farthest_move_of_the_struck_atom_Å": 6.13, "most_kinetic_energy_of_another_atom_eV": 21.3, "stored_energy_eV": 18.29, "fs": 531, "steps": 260, "drift_in_energy_as_percent_of_the_kick": 0.2}], "course_of_the_weakest_damaging_kick_in_r²SCAN": {"kick_eV": 39.1, "columns": ["fs", "the struck atom's distance from its site, Å", "its kinetic energy, eV", "the cell's potential energy, eV"], "rows": [[3.43, 0.54, 30.43, 7.89], [4.85, 0.73, 24.35, 11.13], [7.19, 1.01, 19.89, 10.6], [10.87, 1.4, 17.56, 14.43], [16.98, 2.01, 13.05, 14.52], [25.34, 2.64, 4.27, 19.87], [37.79, 2.79, 2.59, 21.39], [56.02, 3.06, 0.46, 26.37], [82.58, 3.28, 0.71, 27.94], [123.57, 3.27, 0.3, 23.71], [184.88, 2.94, 0.12, 22.88], [277.18, 2.7, 0.04, 20.14], [413.68, 2.64, 0.22, 16.56]], "highest_potential_energy": {"eV": 29.43, "as_percent_of_the_kick": 75, "fs": 75.9, "the_struck_atom's_distance_from_its_site_Å": 3.18}, "most_kinetic_energy_of_another_atom": {"element": "O", "eV": 7.95, "fs": 7.2}, "closest_approaches_Å": {"O–O": 2.04, "O–Si": 1.2, "Si–Si": 2.03}, "error_of_the_PAW_files_for_two_free_atoms_that_close_as_percent_of_the_kick": {"O–Si": 0.0}}, "what_it_leaves_in_r²SCAN": {"kick_eV": 39.1, "the_struck_atom_ends": "between sites, 2.7 Å from its start", "empty_sites": [], "atoms_out_of_place": 7, "the_six_that_moved_most": [{"atom": "the struck Si (number 0)", "moved_Å": 2.68, "nearest_site": "O", "from_that_site_Å": 1.63, "neighbours_Å": [["O", 1.59], ["O", 1.64], ["O", 1.64], ["O", 1.73], ["Si", 2.37]]}, {"atom": "another O (number 93)", "moved_Å": 2.13, "nearest_site": "O", "from_that_site_Å": 1.58, "neighbours_Å": [["Si", 1.64], ["Si", 1.69]]}, {"atom": "another O (number 95)", "moved_Å": 1.59, "nearest_site": "O", "from_that_site_Å": 1.46, "neighbours_Å": [["Si", 1.64], ["Si", 1.72]]}, {"atom": "another Si (number 28)", "moved_Å": 1.35, "nearest_site": "Si", "from_that_site_Å": 1.35, "neighbours_Å": [["O", 1.58], ["O", 1.59], ["O", 1.6], ["O", 1.87]]}, {"atom": "another O (number 34)", "moved_Å": 1.04, "nearest_site": "O", "from_that_site_Å": 1.04, "neighbours_Å": [["Si", 1.59], ["Si", 1.62]], "note": "It keeps the neighbours that it started with."}, {"atom": "another O (number 32)", "moved_Å": 0.9, "nearest_site": "O", "from_that_site_Å": 0.9, "neighbours_Å": [["Si", 1.64], ["Si", 1.64]]}], "atoms_that_took_a_like_atom's_site": 0, "stored_energy_eV": 11.17, "stored_as_percent_of_the_kick": 29}, "what_the_weakest_kick_that_empties_a_site_leaves_in_r²SCAN": {"kick_eV": 88.7, "the_struck_atom_ends": "between sites, 5.7 Å from its start", "empty_sites": [{"element": "Si", "from_the_struck_atom's_site_Å": 0.0}, {"element": "O", "from_the_struck_atom's_site_Å": 4.18}], "atoms_out_of_place": 20, "the_six_that_moved_most": [{"atom": "the struck Si (number 0)", "moved_Å": 5.67, "nearest_site": "O", "from_that_site_Å": 1.52, "from_the_nearest_empty_site_or_its_periodic_image_Å": 1.52, "neighbours_Å": [["O", 1.62], ["O", 1.64], ["O", 1.65], ["Si", 2.38]]}, {"atom": "another O (number 93)", "moved_Å": 5.2, "nearest_site": "O", "from_that_site_Å": 1.38, "from_the_nearest_empty_site_or_its_periodic_image_Å": 2.04, "neighbours_Å": [["Si", 1.62], ["Si", 1.63]]}, {"atom": "another O (number 113)", "moved_Å": 2.95, "nearest_site": "O", "from_that_site_Å": 1.77, "from_the_nearest_empty_site_or_its_periodic_image_Å": 5.84, "neighbours_Å": [["Si", 1.59], ["Si", 1.76]]}, {"atom": "another O (number 30)", "moved_Å": 1.79, "nearest_site": "O", "from_that_site_Å": 1.27, "from_the_nearest_empty_site_or_its_periodic_image_Å": 4.21, "neighbours_Å": [["Si", 1.57], ["Si", 1.63]], "note": "It keeps the neighbours that it started with."}, {"atom": "another Si (number 126)", "moved_Å": 1.69, "nearest_site": "O", "from_that_site_Å": 1.62, "from_the_nearest_empty_site_or_its_periodic_image_Å": 3.29, "neighbours_Å": [["O", 1.57], ["O", 1.6], ["O", 1.6], ["O", 1.79]]}, {"atom": "another O (number 133)", "moved_Å": 1.59, "nearest_site": "O", "from_that_site_Å": 1.24, "from_the_nearest_empty_site_or_its_periodic_image_Å": 2.6, "neighbours_Å": [["Si", 1.6], ["Si", 1.65]]}], "atoms_that_took_a_like_atom's_site": 1, "stored_energy_eV": 18.29, "stored_as_percent_of_the_kick": 21}, "energies_by_method": {"about": "Single points in VASP, without spin, on the r²SCAN structures from the kick of 39.1 eV, each less the perfect cell's energy in the same method. They show how far the methods agree on the energies behind the threshold, and aren't thresholds themselves.", "potential_energy_of_its_highest_frame": {"r²SCAN": {"eV": 29.43}, "PBEsol": {"eV": 27.24, "percent_over_r²SCAN": -7.4}, "RPBE": {"eV": 27.86, "percent_over_r²SCAN": -5.3}, "HSE06": {"eV": 29.96, "percent_over_r²SCAN": 1.8}, "with_other_settings": {"r²SCAN on four k-points": {"eV": 29.43, "percent_over_r²SCAN": 0.0}, "r²SCAN at 900 eV, with the PAW files Si_GW, O_h_GW": {"eV": 29.52, "percent_over_r²SCAN": 0.3}}, "the_methods_agree_on_its_sign": true}, "energy_stored_in_the_relaxed_damage": {"r²SCAN": {"eV": 11.17}, "PBEsol": {"eV": 10.6, "percent_over_r²SCAN": -5.1}, "RPBE": {"eV": 11.15, "percent_over_r²SCAN": -0.2}, "HSE06": {"eV": 11.63, "percent_over_r²SCAN": 4.1}, "with_other_settings": {"r²SCAN on four k-points": {"eV": 11.17, "percent_over_r²SCAN": 0.0}, "r²SCAN at 900 eV, with the PAW files Si_GW, O_h_GW": {"eV": 11.48, "percent_over_r²SCAN": 2.7}}, "the_methods_agree_on_its_sign": true}, "spin": "In r²SCAN, a start from parallel moments on the atoms around the damage finds no lower state with spin."}, "projectiles_from_r²SCAN's_threshold_for_any_damage": {"about": "The least energy with which each could hand a free atom of this element 37.4 eV, in one head-on collision. These aren't a real ion's thresholds: it loses energy on its way in and pushes on several atoms at once, but in a compound can hand on more by way of another element's atom.", "ions_eV": {"H": 280.0, "He": 85.6, "B": 46.6, "F": 38.8, "Ar": 38.6, "As": 47.1, "Xe": 64.4}, "electron_keV": 355.0}, "repeats": [{"method": "PBEsol in place of r²SCAN, at its own lattice constants", "about": "Its search began at the main one's two deciding kicks, and has the same steps of 9.5%, so a smaller change may not show. Even two runs of one kick with the same settings can end differently, as tiny differences grow, so a change needn't come from what was altered.", "percent_over_the_main_one": -17, "kicks_that_left_no_damage_eV": [29.7, 39.1], "kicks_that_left_damage_eV": [32.6, 35.7]}], "doubts": ["Some of these results are doubtful; see the notes after them."], "structures": {"about": "Lengths are in Å, positions are Cartesian, and atoms are counted from 0.", "primitive_cell": {"symbols": ["Si", "Si", "Si", "O", "O", "O", "O", "O", "O"], "cell": [[4.9076, 0.0, 0.0], [-2.4538, 4.2501, 0.0], [0.0, 0.0, 5.4025]], "positions": [[2.2936, 0.0, 3.6016], [3.7608, 1.9863, 1.8008], [1.307, 2.2638, 0.0], [-1.0976, 3.095, 2.9776], [0.3223, 1.752, 1.1768], [0.7753, 3.6532, 4.7784], [3.2291, 0.5969, 2.4248], [1.3562, 1.1551, 4.2256], [2.7761, 2.4981, 0.624]]}, "struck_atom_of_the_primitive_cell": 0, "supercell_in_primitive_vectors": [[-1, -3, 1], [3, 1, -1], [0, 2, 2]], "struck_atom_of_the_supercell": {"number": 0, "starts_at": [7.2, -8.5, 9.005]}, "supercell_after_the_kick_of_39.1_eV": {"symbols": ["Si", "Si", "Si", "O", "O", "O", "O", "O", "O", "Si", "Si", "Si", "O", "O", "O", "O", "O", "O", "Si", "Si", "Si", "O", "O", "O", "O", "O", "O", "Si", "Si", "Si", "O", "O", "O", "O", "O", "O", "Si", "Si", "Si", "O", "O", "O", "O", "O", "O", "Si", "Si", "Si", "O", "O", "O", "O", "O", "O", "Si", "Si", "Si", "O", "O", "O", "O", "O", "O", "Si", "Si", "Si", "O", "O", "O", "O", "O", "O", "Si", "Si", "Si", "O", "O", "O", "O", "O", "O", "Si", "Si", "Si", "O", "O", "O", "O", "O", "O", "Si", "Si", "Si", "O", "O", "O", "O", "O", "O", "Si", "Si", "Si", "O", "O", "O", "O", "O", "O", "Si", "Si", "Si", "O", "O", "O", "O", "O", "O", "Si", "Si", "Si", "O", "O", "O", "O", "O", "O", "Si", "Si", "Si", "O", "O", "O", "O", "O", "O", "Si", "Si", "Si", "O", "O", "O", "O", "O", "O", "Si", "Si", "Si", "O", "O", "O", "O", "O", "O", "Si", "Si", "Si", "O", "O", "O", "O", "O", "O", "Si", "Si", "Si", "O", "O", "O", "O", "O", "O", "Si", "Si", "Si", "O", "O", "O", "O", "O", "O"], "cell": [[2.4538, -12.7503, 5.4025], [12.269, 4.2501, -5.4025], [-4.9076, 8.5002, 10.8049]], "positions": [[4.85, -8.87, 10.25], [8.65, -6.84, 7.34], [6.31, -6.28, 5.46], [3.74, -5.34, 8.37], [5.18, -6.63, 6.57], [5.76, -5.05, 10.07], [8.16, -8.21, 7.86], [5.93, -7.75, 9.95], [7.77, -6.15, 6.09], [4.81, -4.31, 9.0], [6.33, -2.33, 7.28], [3.93, -2.17, 5.4], [1.27, -1.04, 8.22], [2.8, -2.36, 6.53], [3.3, -0.59, 9.86], [5.79, -3.73, 7.85], [3.95, -3.13, 9.67], [5.37, -1.92, 6.05], [4.79, -4.21, 14.35], [6.19, -2.18, 12.56], [3.78, -1.9, 10.7], [1.33, -1.1, 13.71], [2.74, -2.38, 11.85], [3.14, -0.68, 15.62], [5.67, -3.61, 13.14], [3.89, -3.02, 14.95], [5.19, -1.59, 11.43], [2.43, -0.42, 3.59], [3.6, 0.97, 0.94], [1.18, 2.23, -0.08], [-0.87, 3.13, 3.23], [0.29, 1.83, 1.19], [0.9, 4.55, 4.88], [3.02, 0.36, 2.28], [1.56, 0.29, 4.75], [2.75, 2.19, 0.37], [2.3, 0.09, 8.76], [4.04, 2.01, 7.08], [1.43, 1.76, 5.31], [-1.01, 3.15, 8.31], [0.11, 1.81, 6.19], [0.78, 3.71, 10.16], [3.02, 0.74, 7.45], [1.44, 1.24, 9.5], [2.44, 2.82, 6.21], [2.26, 0.0, 14.44], [3.72, 2.05, 12.65], [1.33, 2.28, 10.73], [-0.93, 2.92, 13.79], [0.32, 1.67, 11.83], [1.03, 3.62, 15.54], [3.22, 0.67, 13.33], [1.28, 1.08, 15.11], [2.76, 2.52, 11.43], [-0.12, 4.32, 8.97], [1.23, 6.38, 7.21], [-1.21, 6.62, 5.41], [-3.31, 7.19, 8.54], [-2.08, 5.95, 6.59], [-1.66, 8.14, 10.48], [0.76, 4.96, 7.79], [-1.01, 5.57, 9.59], [0.25, 6.95, 6.04], [-0.03, 4.1, 14.43], [1.35, 6.23, 12.67], [-1.12, 6.5, 10.88], [-3.5, 6.97, 13.84], [-2.16, 5.87, 11.91], [-1.2, 7.59, 15.21], [0.75, 4.84, 13.22], [-1.07, 5.07, 15.2], [0.27, 6.85, 11.59], [9.61, -4.19, 3.64], [11.13, -2.26, 1.79], [8.68, -2.03, -0.07], [6.4, -1.24, 3.08], [7.64, -2.51, 1.08], [8.18, -0.53, 4.97], [10.61, -3.62, 2.49], [8.76, -2.96, 4.26], [10.13, -1.8, 0.59], [9.62, -4.37, 8.98], [11.19, -2.35, 7.28], [8.75, -1.94, 5.52], [6.33, -1.22, 8.46], [7.82, -2.53, 6.7], [8.28, -0.62, 10.11], [10.61, -3.73, 7.84], [8.7, -3.17, 9.59], [10.22, -1.69, 6.16], [7.24, -0.02, 3.74], [8.65, 1.96, 1.85], [6.17, 2.21, 0.01], [1.96, 2.58, 3.93], [5.13, 1.36, 0.97], [4.73, 2.81, 5.72], [8.16, 0.61, 2.58], [6.2, 1.04, 4.36], [7.58, 2.42, 0.73], [7.24, 0.0, 9.02], [8.59, 2.03, 7.19], [6.07, 1.87, 5.74], [3.98, 2.96, 8.4], [5.48, 1.09, 7.06], [5.76, 3.65, 10.25], [8.15, 0.61, 7.83], [6.42, 1.13, 9.83], [7.51, 2.54, 6.09], [7.2, 0.04, 14.47], [8.72, 2.1, 12.79], [6.27, 2.29, 10.95], [3.71, 3.23, 13.76], [5.21, 1.8, 12.07], [5.55, 3.65, 15.64], [8.22, 0.68, 13.39], [6.24, 1.18, 15.07], [7.66, 2.65, 11.7], [4.84, 4.17, 9.03], [6.22, 6.12, 7.17], [3.73, 6.36, 5.43], [1.26, 7.45, 8.42], [2.75, 6.16, 6.71], [3.28, 7.87, 10.08], [5.79, 4.73, 7.86], [3.84, 5.32, 9.6], [5.23, 6.51, 5.95], [14.57, -3.97, 3.61], [15.98, -2.14, 1.73], [13.54, -1.95, -0.04], [11.21, -1.09, 2.89], [12.59, -2.54, 1.14], [12.89, -0.49, 4.89], [15.37, -3.54, 2.28], [13.49, -2.87, 4.12], [14.99, -1.58, 0.57], [12.09, 0.07, 3.59], [13.57, 2.0, 1.74], [11.04, 2.16, -0.06], [8.83, 3.12, 2.95], [10.04, 1.62, 1.09], [10.67, 3.74, 4.72], [13.16, 0.64, 2.52], [11.09, 1.23, 4.12], [12.53, 2.29, 0.55], [12.09, 0.04, 9.03], [13.57, 2.02, 7.16], [11.06, 2.31, 5.33], [8.68, 3.11, 8.4], [10.03, 1.83, 6.48], [10.6, 3.66, 10.13], [13.11, 0.65, 7.95], [10.97, 1.06, 9.57], [12.53, 2.41, 6.0], [9.7, 4.32, 3.55], [11.07, 6.34, 1.69], [8.56, 6.52, 0.07], [6.28, 7.19, 3.02], [7.72, 5.92, 1.27], [8.14, 7.92, 4.81], [10.62, 4.94, 2.36], [8.77, 5.45, 4.22], [10.02, 6.93, 0.64], [9.66, 4.27, 8.95], [11.17, 6.17, 7.14], [8.68, 6.52, 5.41], [6.13, 7.26, 8.33], [7.72, 5.97, 6.59], [7.97, 7.89, 10.17], [10.59, 4.77, 7.73], [8.77, 5.46, 9.58], [10.15, 6.79, 6.06], [7.07, 8.42, 8.93], [8.62, 10.26, 7.15], [6.22, 10.71, 5.33], [3.84, 11.65, 8.35], [5.18, 10.28, 6.49], [5.64, 12.11, 10.23], [8.05, 8.87, 7.71], [6.16, 9.64, 9.48], [7.68, 10.91, 6.02]]}}, "notes_on_the_results": {"doubts": ["At 61.6 eV a site of O is left over, but counts as switched bonds since nearly every atom keeps its usual number of neighbours, so the threshold for a vacancy may rest on our rule for an empty site.", "At 81.0 eV a site of O is left over, but counts as switched bonds since nearly every atom keeps its usual number of neighbours, so the threshold for a vacancy may rest on our rule for an empty site."]}, "run_times": ["r²SCAN relaxation of the crystal's own cell in VASP (9 atoms): 445 s on 16 vCPUs (AMD EPYC).", "r²SCAN relaxation in VASP (180 atoms): 1,150 s on 32 vCPUs (AMD EPYC).", "a leg of a r²SCAN trajectory in VASP, 80 runs (180 atoms): 782 to 9,682 s each on 32 vCPUs (AMD EPYC, Intel Xeon).", "r²SCAN relaxation after a trajectory, in VASP, 12 runs (180 atoms): 896 to 5,494 s each on 32 vCPUs (AMD EPYC, Intel Xeon).", "single points in VASP (r²SCAN, PBEsol, RPBE), 3 runs (180 atoms): 184 to 302 s each on 32 vCPUs (AMD EPYC).", "single point in VASP (r²SCAN), 7 runs (180 atoms): 273 to 905 s each on 32 vCPUs (AMD EPYC, Intel Xeon).", "single points in VASP (r²SCAN, HSE06), 3 runs (180 atoms): 1,083 to 1,849 s each on 32 vCPUs (AMD EPYC).", "r²SCAN single point in VASP, with Bader's charges by critic2 (180 atoms): 228 s on 32 vCPUs (Intel Xeon).", "PBEsol relaxation of the crystal's own cell in VASP (9 atoms): 614 s on 16 vCPUs (AMD EPYC).", "PBEsol relaxation in VASP (180 atoms): 425 s on 32 vCPUs (Intel Xeon).", "a leg of a PBEsol trajectory in VASP, 8 runs (180 atoms): 736 to 3,631 s each on 32 vCPUs (AMD EPYC, Intel Xeon).", "PBEsol relaxation after a trajectory, in VASP, 2 runs (180 atoms): 496 to 720 s each on 32 vCPUs (AMD EPYC, Intel Xeon)."]}